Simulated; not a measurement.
{"formula": "La6MnSb2", "space_group": "P-62m", "property": "plasma frequency and Fermi velocity", "method": {"name": "r²SCAN+rVV10", "program": "Our DFT code and BoltzTraP2 26.3.1", "known_error": "In our tests on 28 metals, its plasma frequencies missed the measured ones by 13% in the median and were mostly too high, most of all in the magnets Fe and FeSn, at 1.7 and 2.6 times the measured."}, "notes": ["BoltzTraP2 interpolated the bands from 176 irreducible k-points. The sums over the Fermi surface are at 300 K, without spin–orbit coupling. The plasma frequency is Drude's, unscreened. All electrons are taken to have one mean free path λ, which isn't calculated. Correlations that make electrons heavier are left out.", "These are the figures of the magnetic order that is given, and can change much with that order.", "The remaining notes are on the crystal's structure and ground state.", "r²SCAN+rVV10 can give a metal moments that are too large, or that the real one lacks, and can choose the wrong order."], "caution": "The crystal's structure or ground state is in some doubt; see the notes after the results.", "values": {"plasma_frequency_eV": 1.69, "rms_fermi_velocity_1e5_m_per_s": 2.5, "resistivity_times_mean_free_path_1e-16_ohm_m2": 48.1, "lowest_plasma_frequency_eV": 1.45, "highest_plasma_frequency_eV": 2.09, "resistivity_times_mean_free_path_along_best_axis_1e-16_ohm_m2": 30.5, "resistivity_times_mean_free_path_along_worst_axis_1e-16_ohm_m2": 67.6, "spin_polarisation_of_current_percent": 69}, "structure": {"cell": {"a": 8.626, "c": 4.568}, "sites": [["La", "3f", 0.4146, 0, 0], ["La", "3g", 0.7576, 0, 0.5], ["Mn", "1a", 0, 0, 0], ["Sb", "2d", "1/3", "2/3", 0.5]], "relaxed_in": "r²SCAN+rVV10", "starting_structure": "a calculated one from the Alexandria database"}, "ground_state": {"method": "r²SCAN+rVV10", "program": "our DFT code", "energy_above_hull_meV_per_atom": 33, "magnetic_order": "ferrimagnetic", "kind_of_order_is_decided_in_this_method": false}, "repeats": [{"of": "a sum over the Fermi surface", "report": ["Fermi surface at 300 K, on the structure that our DFT code relaxed, by BoltzTraP2 on VASP's bands in r²SCAN+rVV10 without spin–orbit coupling.", "The plasma frequency is 1.45 eV in the ab plane and 2.09 along c, with a root mean square of 1.69. The root-mean-square velocity is 2.53 × 10⁵ m/s.", "With one mean free path for all electrons, the resistivity times that path is 68.5 × 10⁻¹⁶ Ω m² in the ab plane and 30.6 along c, with a harmonic mean of 48.5.", "The mean plasma frequency is 1.56 eV for the majority spin and 0.65 eV for the minority spin, which add in squares. In this sum the two have 0.36 and 0.20 states per eV and atom, with root-mean-square velocities of 2.90 and 1.64 × 10⁵ m/s. With one relaxation time, the current's spin polarisation is 70%, in favour of the majority spin.", "Each run chooses its own uniform k-mesh, which here has 2,420 points, so part of any difference from another run may be the mesh's."], "run_times": {"this_calculation": ["BoltzTraP2, band interpolation and Boltzmann transport, 3 runs (9 atoms): from 3 s (13 bands, 80 irreducible k-points) to 5 s (14 bands, 176 irreducible k-points) on 4 vCPUs, summing to 13 s."]}}], "notes_on_the_results": {"notes": ["The plasma frequency is 1.45 eV in the ab plane and 2.09 along c, with a root mean square of 1.69.", "The resistivity times λ is 67.6 × 10⁻¹⁶ Ω m² in the ab plane and 30.5 along c, with a harmonic mean of 48.1.", "The mean plasma frequency is 1.55 eV for the majority spin and 0.66 eV for the minority spin, which add in squares. In these sums the two spins have 0.36 and 0.21 states per eV and atom, with root-mean-square velocities of 2.90 and 1.62 × 10⁵ m/s. With one relaxation time, the current's spin polarisation is 69%, in favour of the majority spin.", "The remaining notes are on the crystal's structure and ground state.", "The magnetic order is undecided, since the lowest states are too close to rank with confidence."]}, "run_times": {"this_property": ["Our DFT code, r²SCAN+rVV10 single point with band energies, 5 runs (9 atoms, 396 k-points, spin-polarised): from 30 s (bands at 80 k-points) to 2.8 min (bands at 320 k-points) on 16 vCPUs, summing to 7.9 min.", "BoltzTraP2, band interpolation and Boltzmann transport, 3 runs (9 atoms): from 4 s (13 bands, 42 irreducible k-points) to 5 s (14 bands, 176 irreducible k-points) on 4 vCPUs (AMD EPYC), summing to 14 s.", "Together these used 2.1 vCPU-hours."]}}